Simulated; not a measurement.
{"formula": "Rb2CaUS4", "space_group": "P2/m", "property": "relaxed structure and formation energy", "method": {"name": "r²SCAN+rVV10", "program": "dft", "known_error": "On compounds of Pa to Cm in our tests, with or without rVV10, it missed over 50 measured formation enthalpies by 0.07 to 0.08 eV per atom and 147 volumes by 2.2% on average. Its competing phases and elements may have used any of our builds. Put on one zero, their energies agreed within 0.13 meV per atom in nine of ten, but about one magnetic run in fifty ended in another state."}, "notes": ["A learned potential took the relaxation's first steps, and DFT finished it. No distortion of lower symmetry was looked for, except any that an order of spins or orbitals brings, so the crystal may be unstable against one.", "The hull is built from a list of measured and predicted phases of these elements, in the same method. Most of those were relaxed by a learned potential and then loosely by DFT, which in a few left the potential's cell as it was.", "In our tests the cohesive energies of Th to Cm missed by up to 1 eV per atom.", "A label such as Rb1 counts that element's sites, in the structure's order.", "The formation energy is relative to bcc Rb, fcc Ca, α-U and orthorhombic S₈.", "Our list of phases has no other structure of this formula, so none was compared.", "A partly filled 5f shell has several states in r²SCAN, and a calculation can end in one that is up to 0.1 eV per atom above the lowest, with another gap and another ranking of the magnetic orders.", "The moments on uranium are the spins alone, without the orbital moment, which opposes the spin and is usually as large or larger. The real moments on uranium, and their order, may be quite different, or they may vanish.", "Uranium has no stable isotope, so this crystal is radioactive.", "r²SCAN+rVV10 can choose the wrong magnetic order, or give one to a crystal that really has none."], "caution": "Some of these results are doubtful; see the notes after them.", "structure": {"cell": {"a": 7.075, "b": 4.156, "c": 7.932, "beta": 107.4}, "sites": [["Rb", "1a", 0, 0, 0], ["Rb", "1e", 0.5, 0.5, 0], ["Ca", "1f", 0, 0.5, 0.5], ["U", "1g", 0.5, 0, 0.5], ["S", "2m", 0.2483, 0, 0.6934], ["S", "2n", 0.2786, 0.5, 0.3055]], "relaxed_in": "r²SCAN+rVV10", "before_relaxation": {"source": "a calculated one from the Alexandria database", "space_group": "P2/m", "cell": {"a": 7.167, "b": 4.155, "c": 8.006, "beta": 107.23}, "sites": [["Rb", "1a", 0, 0, 0], ["Rb", "1e", 0.5, 0.5, 0], ["Ca", "1f", 0, 0.5, 0.5], ["U", "1g", 0.5, 0, 0.5], ["S", "2m", 0.2489, 0, 0.6912], ["S", "2n", 0.2826, 0.5, 0.3091]]}}, "values": {"formation_energy_eV_per_atom": -1.91, "energy_above_hull_meV_per_atom": 0, "cohesive_energy_eV_per_atom": 4.68, "band_gap_eV": 0.54, "gap_is_direct": false, "least_direct_gap_eV": 0.74, "density_g_per_cm3": 4.31, "volume_Å3_per_atom": 27.82, "magnetic_order": "ferromagnetic", "kind_of_order_is_decided_in_this_method": false, "net_moment_μB_per_formula_unit": 2.0, "dimensions_of_bonding": 3, "is_polar": false, "nearest_neighbours_Å": {"U–S": 2.68, "Ca–S": 2.84, "Rb–S": 3.26}, "neighbours": {"Rb1": "6 S (4 at 3.35 and 2 at 3.40 Å) [RbS₆ octahedron, angles 77 to 103°]", "Rb2": "6 S (2 at 3.26 and 4 at 3.29 Å) [RbS₆ octahedron, angles 74 to 106°]", "Ca": "6 S (2 at 2.84 and 4 at 2.85 Å) [CaS₆ octahedron, angles 83 to 97°]", "U": "6 S (2 at 2.68 and 4 at 2.78 Å) [US₆ octahedron, angles 83 to 97°]", "S1": "1 U at 2.68 Å, 2 Ca at 2.85 Å and 3 Rb (2 at 3.29 and 1 at 3.40 Å)", "S2": "2 U at 2.78 Å, 1 Ca at 2.84 Å and 3 Rb (1 at 3.26 and 2 at 3.35 Å)"}, "lowest_mixture_of_other_formulas": [{"formula": "Rb2US3", "space_group": "C2/m", "share_of_atoms": 0.75, "formation_energy_eV_per_atom": -1.705, "structure_is_by_analogy": true}, {"formula": "CaS", "space_group": "Fm-3m", "share_of_atoms": 0.25, "formation_energy_eV_per_atom": -2.485, "structure_is_from": "the Materials Project"}], "energy_above_that_mixture_meV_per_atom": -11}, "notes_on_the_results": {"notes": ["Through its 6 S, Ca shares edges with 2 Ca and 4 U. Through its 6 S, U shares edges with 4 Ca and 2 U. That count leaves out Rb.", "The magnetic order is undecided, since the lowest states are too close to rank with confidence.", "The band gap is indirect, from Γ to the zone-boundary point k = (0, 0.5, 0.5). Both edges of the gap belong to the majority spin. The least direct gap within one spin lies at the zone-boundary point k = (0.5, 0, −0.5). r²SCAN puts the filled 5f levels of uranium too high and the empty ones too low, so the real gap may be much wider than r²SCAN's. Here k is in the reciprocal axes of the conventional cell.", "Its bands and formation energy have no values with spin–orbit coupling, since the further runs for that didn't find the crystal's gap again, even without the coupling. Those runs have no gap, with the coupling or without it."]}, "run_times": {"relaxation_and_ground_state": ["The learned potential PET-OMat, first guess at the structure, which DFT may not use (8 atoms): 8 s on 4 vCPUs (AMD EPYC).", "r²SCAN+rVV10 single point, 7 runs (8 atoms): from 15 s (96 k-points, light settings) to 44 s (48 k-points, spin-polarised) on 4 vCPUs (Intel Xeon), summing to 3.7 min.", "r²SCAN+rVV10 single point, 12 runs (spin-polarised): from 7 s (16 atoms, 48 k-points, light settings) to 67 s (32 atoms, 24 k-points, light settings) on 16 vCPUs, summing to 4.3 min.", "r²SCAN+rVV10 relaxation (8 atoms, 96 k-points, spin-polarised, 6 steps): 52 s on 16 vCPUs (AMD EPYC).", "r²SCAN+rVV10 single point with band energies, 3 runs (8 atoms, 200 k-points, spin-polarised): from 21 s (bands at 67 k-points) to 27 s (bands at 10 k-points) on 16 vCPUs (Intel Xeon), summing to 70 s.", "r²SCAN+rVV10 single point with band energies (8 atoms, 54 k-points, bands at 19 k-points, spin-polarised): 31 s on 4 vCPUs (Intel Xeon).", "r²SCAN+rVV10+SOC single point with band energies (8 atoms, 54 k-points, bands at 19 k-points): 28 s on 16 vCPUs (Intel Xeon).", "Together these used 2.1 vCPU-hours."]}}